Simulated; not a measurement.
{"formula": "Rh3Bi2S2", "space_group": "C2/m", "property": "Seebeck coefficient against doping and temperature", "of": {"carriers": "electrons"}, "method": {"name": "Boltzmann equation at a constant relaxation time, on HSE06's bands with spin–orbit coupling, as our own script fitted them to its levels and r²SCAN's", "program": "The DFT code and BoltzTraP2 26.3.1", "known_error": "In our tests on five undoped semimetals at 300 K, it had the wrong sign in two, and missed the measured coefficients by 8 to 79 μV/K, while it gave another, Fe₂VAl, a false gap of about 1 eV. In later tests with the DFT code on ScAs and WSi₂, whose bands overlap by over 1 eV, it had the right signs, and missed their small coefficients by up to 7 μV/K. Our only test on a doped crystal whose bands overlap by over 0.1 eV in r²SCAN was Cu₃SbSe₄, which is really a semiconductor, and there it missed measured coefficients by up to 370 μV/K."}, "notes": ["Each mass is that of one parabolic band with as many electrons and the same conductivity or Seebeck coefficient. Those are of the electrons alone, and count the undoped crystal's own among them.", "The values without an axis are for grains of all orientations side by side. In so low a symmetry the axes are the conductivity's principal ones, which are found anew at each doping and temperature.", "While one sign of carrier conducts, the coefficient depends on how the relaxation time changes with energy, and not on its length. The second set of values has scattering in proportion to the density of states, which in doped crystals missed measurements by more, nearly always falling short, and sometimes had the wrong sign. Among undoped semimetals it had the measured sign in CoSi, NbP, NbAs, TaAs and ScAs, but on r²SCAN's bands not in Fe₂VAl.", "Doping only moves the Fermi level in the static crystal's bands, which is crude at 10²¹ per cm³. Phonon drag and polarons are left out, and whether the crystal can be so doped or so heated isn't calculated."], "caution": "Some of these results are doubtful; see the notes after them.", "values": {"seebeck_coefficient_microvolt_per_K": null}, "structure": {"cell": {"a": 11.357, "b": 8.442, "c": 7.993, "beta": 132.8}, "sites": [["Rh", "4e", 0.25, 0.25, 0], ["Rh", "4g", 0, 0.2275, 0], ["Rh", "4i", 0.2336, 0, 0.7469], ["Bi", "4i", 0.0037, 0, 0.2514], ["Bi", "4i", 0.4874, 0, 0.2237], ["S", "8j", 0.2259, 0.2689, 0.6918]], "relaxed_in": "r²SCAN", "starting_structure": "a calculated one from the Materials Project"}, "ground_state": {"method": "r²SCAN", "program": "dft", "energy_above_hull_meV_per_atom": 11, "magnetic_order": "none"}, "notes_on_the_results": {"notes": ["The fit to HSE06's levels misses by more than our check allows. So the figures are only a guide, and aren't counted as this crystal's values.", "The bands are r²SCAN's, corrected by a fit to HSE06's own levels at 61 k-points. Near the edges the fit misses a point that is left out of it by about 43 meV, on average.", "The bands have an overlap of 0.63 eV, against an overlap of 0.49 eV in r²SCAN with spin–orbit coupling. A narrow gap or an overlap can change much with the method, and these results with it. HSE06 was made self-consistent on a thin k-mesh, which can widen a narrow gap by about 0.05 eV.", "Within 0.3 eV of their bottom, the conduction bands have minima at the zone-boundary point k = (1, 0, −0.5) (one valley), at a point near k = (0.83, 0, 0.04) (2 valleys, 0.15 eV higher), at a point near k = (0.56, 0, 0.15) (2 valleys, 0.17 eV higher) and at a point near k = (0.01, 0.62, −0.01) (2 valleys, 0.28 eV higher). Here k is in the reciprocal axes of the conventional cell. Near the valence band's top the fit misses one of HSE06's own levels by 49 meV. Valleys with a barrier of under 15 meV between them count as one.", "BoltzTraP2 interpolated the bands from 821 k-points that symmetry leaves distinct, and misses further points in and around the overlap by about 6 meV.", "If the real crystal has a gap, even HSE06 may leave it too narrow or closed, since the structure was relaxed without one, which can move the bonds that set it.", "The undoped crystal's own electrons and holes change the coefficient by 10 μV/K or more up to 10²¹ per cm³ at 300 K, up to 10²¹ at 600 K and up to 10²¹ at 900 K, and the second set's often at heavier doping and lower temperature too. Those values, of which some even have their sign reversed, hang on the overlap, and on giving electrons and holes the same relaxation time.", "The undoped values hang on the overlap, and the coefficient above all on the assumption that electrons and holes have the same relaxation time. At 300 K the two sets disagree even in its sign, so the bands alone don't settle it.", "No doping that was calculated gives the coefficient the carriers' own sign, so they have no power factor.", "The remaining notes are on the crystal's structure and ground state.", "Spin–orbit coupling takes the ground state's density of states at the Fermi level from 0.30 to 0.38 per eV per atom."]}, "run_times": {"this_property": ["r²SCAN+SOC single point with band energies, 18 runs (14 atoms, 192 k-points): from 35 s (bands at 7 k-points) to 74 s (bands at 73 k-points) on 16 vCPUs (AMD EPYC), summing to 18 min.", "Gaussian-process model of a hybrid's correction to the bands, 5 runs: 2 to 3 s each on 4 vCPUs (Intel Xeon), summing to 13 s.", "HSE06+SOC single point with band energies, 5 runs (14 atoms, 16 k-points, light settings): from 89 s to 1.7 min (both of those: bands at 12 k-points) on 32 vCPUs (AMD EPYC), summing to 7.9 min.", "BoltzTraP2, band interpolation and Boltzmann transport (14 atoms, 13 bands, 821 irreducible k-points): 28 s on 4 vCPUs (Intel Xeon).", "BoltzTraP2, band interpolation and search for valleys (14 atoms, 13 bands, 821 irreducible k-points): 27 s on 4 vCPUs (Intel Xeon).", "Together these used 9.1 vCPU-hours."]}}